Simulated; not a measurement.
{"formula": "SnSeS", "space_group": "P6_3mc", "property": "band gap under pressure", "method": {"name": "r²SCAN+rVV10, from cells of slightly less and more volume with the shape and atoms relaxed, at 0 K", "program": "dft", "known_error": "In our tests of r²SCAN on nine mostly stiff crystals without moments, the gap's dE/d ln V was on average 1.0 eV from the measured one and its dE/dP 7 meV per GPa, though a soft crystal's error per GPa can be many times that."}, "notes": ["Its molecules, chains or layers are only weakly bound to one another, so the modulus, and any slope per GPa, is rough.", "The slopes leave out spin–orbit coupling, which can change them.", "The remaining notes are on the crystal's structure and ground state.", "With spin–orbit coupling a gap in r²SCAN+rVV10 is usually too narrow, so it needn't be nearer the real one than the gap without."], "caution": "The crystal's structure or ground state is in some doubt; see the notes after the results.", "values": {"gap_slope_with_pressure_meV_per_GPa": null, "gap_slope_with_log_volume_eV": null, "least_direct_gap_slope_with_log_volume_eV": 1.89, "hydrostatic_bulk_modulus_GPa": 25.3}, "structure": {"cell": {"a": 3.745, "c": 12.155}, "sites": [["Sn", "2b", "1/3", "2/3", 0], ["Se", "2a", 0, 0, 0.131], ["S", "2b", "1/3", "2/3", 0.3809]], "relaxed_in": "r²SCAN+rVV10", "starting_structure": "a calculated one from the Open Quantum Materials Database"}, "ground_state": {"method": "r²SCAN+rVV10", "program": "dft", "energy_above_hull_meV_per_atom": 13, "band_gap_eV": 1.04, "band_gap_with_spin_orbit_eV": 0.92, "magnetic_order": "none"}, "notes_on_the_results": {"notes": ["With 2% less and more volume (steps of 0.02 in ln V), and the shape and atoms relaxed, the pressure changes by +0.57 and −0.44 GPa, which is a bulk modulus of 25.3 GPa. Each 1% of volume changes a by 0.10% and c by 0.81%.", "The r²SCAN+rVV10 gap changes by −38 meV when squeezed and by +30 meV when stretched. Those make no single slope, as the top of the valence bands moves to another k-point when squeezed. The squeezed side alone gives a dE/d ln V of 1.91 eV and the stretched side 1.50, and neither counts as a result.", "The least direct gap changes by −37 meV when squeezed and by +38 meV when stretched, so its dE/d ln V is 1.89 eV and its dE/dP is −74.8 meV per GPa.", "The remaining notes are on the crystal's structure and ground state.", "The crystal's relaxation began in space group Cmc2_1 with 6 atoms in the primitive cell, and ended within 0.03 Å of the higher symmetry of space group P6_3mc.", "Another structure of this formula, one from OQMD in space group Pmn2_1, lies 8 meV per atom below the crystal.", "At its size, the gap in r²SCAN+rVV10 is typically 20 to 40% too narrow, by our tests, and can be under half the real one."]}, "run_times": {"this_property": ["r²SCAN+rVV10 relaxation in a fixed cell, 5 runs (6 atoms, 300 k-points): from 9 s (1 step) to 23 s (5 steps) on 4 vCPUs (AMD EPYC), summing to 79 s.", "r²SCAN+rVV10 single point with band energies, 3 runs (6 atoms, bands at 40 k-points): from 8 s (72 k-points) to 9 s (243 k-points) on 4 vCPUs (AMD EPYC), summing to 25 s.", "Together these used 6.9 vCPU-minutes."]}}